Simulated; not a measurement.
{"formula": "BiTaO4", "space_group": "Pnna", "property": "relaxed structure and formation energy", "method": {"name": "r²SCAN", "program": "dft", "known_error": "On oxides and halides in our tests, it missed measured formation enthalpies by 0.07 eV per atom and volumes by 1% on average. Its competing phases and elements may have used one too. Put on one zero, their energies agreed within 0.13 meV per atom in nine of ten, but about one magnetic run in fifty ended in another state."}, "notes": ["The values with spin–orbit coupling rest on a further run, with no atom moved. All the others leave it out. In our tests on four compounds of Pb, formation energies lay 0.12 eV per atom below measured enthalpies on average without the coupling, and 0.03 below with it.", "The hull is built from a list of measured and predicted phases of these elements, in the same method. Most of those were relaxed by a learned potential and then loosely by DFT, which in a few left the potential's cell as it was.", "In our tests the cohesive energies of 22 transition metals missed by 0.4 eV per atom on average, and a compound carries its elements' errors in proportion.", "Without spin–orbit coupling, which lowers free atoms of Tl, Pb, Bi and Po, the cohesive energy is too high.", "A label such as O1 counts that element's sites, in the structure's order.", "The formation energy is relative to rhombohedral Bi, bcc Ta and O₂ molecules.", "With spin–orbit coupling a gap in r²SCAN is usually too narrow, so it needn't be nearer the real one than the gap without."], "values": {"formation_energy_eV_per_atom": -2.427, "energy_above_hull_meV_per_atom": 0, "cohesive_energy_eV_per_atom": 6.03, "band_gap_eV": 3.54, "gap_is_direct": false, "least_direct_gap_eV": 3.57, "density_g_per_cm3": 9.06, "volume_Å3_per_atom": 13.87, "magnetic_order": "none", "formation_energy_with_spin_orbit_eV_per_atom": -2.347, "band_gap_with_spin_orbit_eV": 3.27, "least_direct_gap_with_spin_orbit_eV": 3.27, "dimensions_of_bonding": 3, "is_polar": false, "nearest_neighbours_Å": {"Ta–O": 1.89, "Bi–O": 2.14}, "neighbours": {"Bi": "6 O (2 at 2.14, 2 at 2.32 and 2 at 2.75 Å)", "Ta": "6 O (2 at 1.89, 2 at 1.99 and 2 at 2.10 Å) [TaO₆ octahedron, uneven bonds, angles 81 to 98°]", "O1": "1 Ta at 1.99 Å and 2 Bi at 2.14 and 2.32 Å", "O2": "2 Ta at 1.89 and 2.10 Å (142° apart) and 1 Bi at 2.75 Å"}, "shortest_distances_of_other_pairs_Å": {"Bi–Bi": 3.59, "Bi–Ta": 3.67, "Ta–Ta": 3.77}, "lowest_mixture_of_other_formulas": [{"formula": "Bi4Ta2O11", "space_group": "P-1", "share_of_atoms": 0.654, "formation_energy_eV_per_atom": -2.099, "structure_is_from": "the Materials Project"}, {"formula": "BiTa7O19", "space_group": "P-6c2", "share_of_atoms": 0.346, "formation_energy_eV_per_atom": -2.953, "structure_is_from": "the Materials Project"}], "energy_above_that_mixture_meV_per_atom": -32}, "measured": ["Measured at an unlisted temperature: a = 5.638 Å, b = 11.773 Å and c = 4.961 Å (Lee et al., Journal of Solid State Chemistry 174, 310, 2003; COD 1532721). The relaxed volume is 1.1% larger. In the measured cell, the relaxed fractional coordinates put every atom within 0.17 Å of its measured place.", "Measured on BiTaO4 (phase not stated): band gap 2.6 eV.", "Measured on BiTaO4 (P-1): band gap 2.77 eV (powder, UV-visible diffuse reflectance).", "Measured on TaBiO4 (P-1): band gap 3.06 eV (powder, UV-vis diffuse reflectance).", "Measured on BiTaO4 (phase not stated): density 9.149 g/cm³ (from XRD lattice parameters).", "Measured: volume 13.72 Å³/atom (diffraction)."], "structure": {"cell": {"a": 5.66, "b": 11.801, "c": 4.985}, "sites": [["Bi", "4c", 0.25, 0, 0.2209], ["Ta", "4d", 0.6361, 0.25, 0.25], ["O", "8e", 0.0849, 0.0977, 0.9123], ["O", "8e", 0.1435, 0.6959, 0.0058]], "relaxed_in": "r²SCAN", "before_relaxation": {"source": "a measured one from the Crystallography Open Database", "space_group": "Pnna", "cell": {"a": 5.638, "b": 11.773, "c": 4.961}, "sites": [["Bi", "4c", 0.25, 0, 0.2208], ["Ta", "4d", 0.6371, 0.25, 0.25], ["O", "8e", 0.081, 0.093, 0.906], ["O", "8e", 0.136, 0.697, 0.037]]}}, "notes_on_the_results": {"notes": ["DFT reaches this structure both by itself and after a learned potential has taken the relaxation's first steps. No distortion of lower symmetry was looked for, except any that an order of spins or orbitals brings, so the crystal may be unstable against one.", "Through its 6 O, Bi shares edges with 2 Bi and 2 Ta, and corners with 4 Ta. Through its 6 O, Ta shares edges with 2 Bi, and corners with 4 Bi and 4 Ta (Ta–O–Ta 142°).", "Another structure of this formula, one from the Materials Project in space group P-1, lies 9 meV per atom above the crystal.", "The relaxed crystal is itself among the listed phases, one from the Materials Project, and the Materials Project or the COD lists a sample in its space group.", "No moments survive from a start with parallel spins.", "The band gap is indirect, from Γ to a point near k = (0.19, 0, 0). At their nearest, the two edges' k-points lie 0.21 Å⁻¹ apart. The least direct gap lies at Γ. Here k is in the reciprocal axes of the conventional cell.", "Without spin–orbit coupling, a wide gap in r²SCAN of an oxide of Bi is typically within about 10% of the measured edge of absorption."]}, "run_times": {"relaxation_and_ground_state": ["r²SCAN single point, 4 runs (24 atoms): from 7 s (18 k-points) to 58 s (24 k-points, spin-polarised) on 4 vCPUs, summing to 1.9 min.", "r²SCAN relaxation, 2 runs (24 atoms): 18 s (24 k-points, 6 steps) and 30 s (16 k-points, 7 steps) on 4 vCPUs.", "r²SCAN single point with band energies, 2 runs (24 atoms, 24 k-points): 17 s (bands at 16 k-points) and 26 s (bands at 71 k-points) on 4 vCPUs.", "r²SCAN+SOC single point with band energies (24 atoms, 18 k-points, bands at 12 k-points): 3 s on one H100 GPU.", "r²SCAN+SOC single point with band energies (24 atoms, 18 k-points, with a search for the band edges over many further k-points): 14 s on 16 vCPUs (AMD EPYC).", "Together these used 17 vCPU-minutes and 3 s of an H100."]}}